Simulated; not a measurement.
{"formula": "NaLi2BP2O8", "space_group": "P-1", "property": "Seebeck coefficient against doping and temperature", "of": {"carriers": "holes"}, "method": {"name": "Boltzmann equation at a constant relaxation time, on HSE06's bands with spin–orbit coupling, as our own script fitted them to its levels and r²SCAN's", "program": "The DFT code and BoltzTraP2 26.3.1", "known_error": "In our only tests with gaps over 1 eV in r²SCAN, on three oxides and TiCoSb, whose gaps reach 2.2 eV, it fell short of all 14 measured coefficients, typically by a third."}, "notes": ["BoltzTraP2 interpolated the bands from 166 k-points that symmetry leaves distinct, and misses further points near the edges by about 1 meV.", "Each mass is that of one parabolic band with as many holes and the same conductivity or Seebeck coefficient.", "The values without an axis are for grains of all orientations side by side. In so low a symmetry the axes are the conductivity's principal ones, which are found anew at each doping and temperature.", "While one sign of carrier conducts, the coefficient depends on how the relaxation time changes with energy, and not on its length. The second set of values has scattering in proportion to the density of states, which in doped crystals missed measurements by more, nearly always falling short, and sometimes had the wrong sign.", "Doping only moves the Fermi level in the static crystal's bands, which is crude at 10²¹ per cm³. Phonon drag and polarons are left out, and whether the crystal can be so doped or so heated isn't calculated.", "The remaining notes are on the crystal's structure and ground state.", "The gap in r²SCAN is typically 20 to 30% too narrow, by our tests."], "caution": "Some of these results are doubtful; see the notes after them.", "structure": {"cell": {"a": 5.422, "b": 7.381, "c": 7.983, "alpha": 76.73, "beta": 70.82, "gamma": 87.43}, "sites": [["Na", "2i", 0.2458, 0.1185, 0.2435], ["Li", "2i", 0.1905, 0.4984, 0.3575], ["Li", "2i", 0.3563, 0.4683, 0.9038], ["B", "2i", 0.2489, 0.0469, 0.7339], ["P", "2i", 0.1224, 0.7731, 0.0465], ["P", "2i", 0.3543, 0.7502, 0.5542], ["O", "2i", 0.0034, 0.8622, 0.2163], ["O", "2i", 0.0867, 0.2865, 0.0161], ["O", "2i", 0.1437, 0.6243, 0.555], ["O", "2i", 0.2243, 0.9348, 0.6074], ["O", "2i", 0.3001, 0.6213, 0.0961], ["O", "2i", 0.3032, 0.9322, 0.8935], ["O", "2i", 0.4672, 0.1827, 0.649], ["O", "2i", 0.487, 0.3347, 0.3243]], "relaxed_in": "r²SCAN", "starting_structure": "a measured one from the Crystallography Open Database"}, "values": {"net_doping_per_cm3": [1e+18, 1e+19, 1e+20, 1e+21], "seebeck_coefficient_microvolt_per_K": {"300 K": [677, 479, 283, 110], "600 K": [767, 568, 371, 181], "900 K": [816, 617, 419, 224]}, "seebeck_coefficient_with_scattering_by_density_of_states_microvolt_per_K": {"300 K": [617, 419, 224, 52], "600 K": [707, 509, 311, 121], "900 K": [762, 563, 365, 171]}, "seebeck_coefficient_by_axis_microvolt_per_K": {"best conducting": {"300 K": [684, 486, 291, 119], "600 K": [772, 574, 376, 186], "900 K": [817, 619, 421, 225]}, "second": {"300 K": [661, 463, 266, 86], "600 K": [746, 548, 351, 162], "900 K": [804, 605, 408, 215]}, "third": {"300 K": [674, 476, 280, 119], "600 K": [777, 579, 382, 194], "900 K": [829, 631, 433, 239]}}, "conductivity_over_relaxation_time_1e18_per_ohm_m_s": {"300 K": [0.006, 0.06, 0.59, 4.5], "600 K": [0.0036, 0.036, 0.36, 3.1], "900 K": [0.0024, 0.024, 0.24, 2.2]}, "conductivity_over_relaxation_time_by_axis_1e18_per_ohm_m_s": {"best conducting": {"300 K": [0.011, 0.11, 1.1, 9.0], "600 K": [0.0072, 0.072, 0.71, 6.2], "900 K": [0.0048, 0.048, 0.48, 4.4]}, "second": {"300 K": [0.0051, 0.051, 0.49, 3.4], "600 K": [0.0026, 0.026, 0.26, 2.1], "900 K": [0.0016, 0.016, 0.16, 1.4]}, "third": {"300 K": [0.0018, 0.018, 0.17, 1.3], "600 K": [0.0011, 0.011, 0.11, 0.96], "900 K": [0.00079, 0.0079, 0.078, 0.72]}}, "fermi_level_below_the_valence_band_top_eV": {"300 K": [-0.15, -0.09, -0.02, 0.06], "600 K": [-0.36, -0.24, -0.12, 0.01], "900 K": [-0.6, -0.42, -0.24, -0.05]}, "conductivity_mass_in_electron_masses": {"300 K": [4.7, 4.7, 4.8, 6.2], "600 K": [7.7, 7.7, 7.9, 9.1], "900 K": [12, 12, 12, 13]}, "seebeck_mass_in_electron_masses": {"300 K": [4.1, 4.1, 4.1, 4.1], "600 K": [4.1, 4.1, 4.1, 4.1], "900 K": [4.0, 4.0, 4.0, 3.9]}, "highest_power_factor_over_relaxation_time_1e10_W_per_m_K2_s": {"300 K": 6.4, "600 K": 10, "900 K": 11}, "doping_at_that_power_factor_per_cm3": {"300 K": 4e+20, "600 K": 1e+21, "900 K": 1e+21}, "seebeck_coefficient_at_that_power_factor_microvolt_per_K": {"300 K": 168, "600 K": 184, "900 K": 224}, "gap_of_these_bands_eV": 7.93}, "ground_state": {"method": "r²SCAN", "program": "dft", "energy_above_hull_meV_per_atom": 0, "magnetic_order": "none"}, "notes_on_the_results": {"notes": ["The bands are r²SCAN's, corrected by a fit to HSE06's own levels at 37 k-points. Near the edges the fit misses a point that is left out of it by about 2 meV, on average.", "The bands have a gap of 7.93 eV, against a gap of 6.77 eV in r²SCAN with spin–orbit coupling.", "Within 0.3 eV of their top, the valence bands have maxima at Γ (one valley), at the zone-boundary point k = (0, 0.5, 0) (one valley, 0.08 eV lower), at a point near k = (−0.01, 0.32, 0.56) (2 valleys, 0.21 eV lower) and at the zone-boundary point k = (0, 0, 0.5) (one valley, 0.24 eV lower). Here k is in the reciprocal axes of the conventional cell. Valleys with a barrier of under 15 meV between them count as one.", "The highest power factor is sought among the dopings of 10¹⁷ to 10²¹ per cm³ that give the coefficient the carriers' own sign, and leave the Fermi level within 0.5 eV of the gap. At 900 K it is still rising at one of those limits."]}, "run_times": {"this_property": ["r²SCAN+SOC single point with band energies, 5 runs (28 atoms, 45 k-points): from 20 s (bands at 7 k-points) to 71 s (bands at 104 k-points) on 16 vCPUs (AMD EPYC), summing to 3.5 min.", "Gaussian-process model of a hybrid's correction to the bands, 3 runs: 1 to 2 s each on 4 vCPUs (Intel Xeon), summing to 4 s.", "HSE06+SOC single point with band energies, 2 runs (28 atoms, 12 k-points, light settings): 1.8 min (bands at 12 k-points) and 2.1 min (bands at 18 k-points) on 16 vCPUs (AMD EPYC).", "BoltzTraP2, band interpolation and Boltzmann transport (28 atoms, 13 bands, 166 irreducible k-points): 6 s on 4 vCPUs (Intel Xeon).", "BoltzTraP2, band interpolation and search for valleys (28 atoms, 13 bands, 166 irreducible k-points): 3 s on 4 vCPUs (Intel Xeon).", "Together these used 2.0 vCPU-hours."]}}